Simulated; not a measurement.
{"formula": "GdPt", "space_group": "Pnma", "property": "the formation energy and the cohesive energy", "method": {"name": "the RPA on formation and cohesion, starting from the crystal as relaxed in r²SCAN", "program": "VASP 6.6.1", "as_run": ["VASP calculated the energy by the RPA, with exact exchange, on r²SCAN's orbitals, for the structure that r²SCAN relaxed, and moved no atom."], "by_quantity": ["formation energy: RPA"], "in_general": "Exact exchange plus correlation in the random-phase approximation (RPA), on r²SCAN's orbitals, for the relaxed crystal, its elements and most free atoms, without vibrations. It takes metals and magnets. In our tests it missed 41 measured formation enthalpies by 0.05 eV per atom on average, and r²SCAN by 0.07. Twelve light insulators' cohesive energies were 0.1 to 0.4 eV per atom below the measurements in Goldzak et al. (2022). VASP gives the exchange and correlation energies. In a second check, our DFT code repeats them for the crystal and most elements, but no free atom. Our own scripts combine and extrapolate runs with several cutoffs, k-meshes, boxes and frozen cores.", "caveats": ["In our two tests on magnetic alloys the RPA was no surer than r²SCAN: both came within 0.02 eV per atom of CoPt's measured formation enthalpy, and bound FePt about 0.1 too strongly.", "The error is judged from the changes with the k-mesh and from tests against a second program. It leaves out the RPA's own error.", "The RPA's orbitals, r²SCAN's and not PBEsol's, were chosen here partly because they matched measured energies and volumes slightly better, in tests that may have included this crystal."]}, "notes": ["VASP calculated the energy by the RPA, with exact exchange, on r²SCAN's orbitals, for the structure that r²SCAN relaxed, and moved no atom.", "In our two tests on magnetic alloys the RPA was no surer than r²SCAN: both came within 0.02 eV per atom of CoPt's measured formation enthalpy, and bound FePt about 0.1 too strongly.", "The error is judged from the changes with the k-mesh and from tests against a second program. It leaves out the RPA's own error. The calculations went as far as 48 k-points for GdPt, with reduced cutoffs on the finest mesh."], "caution": "Some of these results are doubtful; see the notes after them.", "structure": {"cell": {"a": 7.174, "b": 4.492, "c": 5.612}, "sites": [["Gd", "4c", 0.1824, 0.25, 0.1408], ["Pt", "4c", 0.0442, 0.25, 0.6548]], "relaxed_in": "r²SCAN", "starting_structure": "a measured one from the Crystallography Open Database"}, "values": {"formation_energy_by_the_RPA_in_eV_per_atom": -1.23, "cohesive_energy_by_the_RPA_in_eV_per_atom": null}, "notes_on_the_results": {"notes": ["Formation energy by the RPA: −1.23 ± 0.07 eV per atom, from ferromagnetic hcp Gd (space group P6_3/mmc) and fcc Pt (space group Fm-3m), whose energies were found beforehand. VASP has no atomic dataset made for the empty states of Eu, Gd or Yb, and the error has a rough allowance for that. In our tests on four of their compounds, none with trivalent Eu or Yb, two programs' RPA formation energies differed by up to 0.05 eV per atom. Solid Gd and Pt are as r²SCAN+rVV10 relaxed them.", "r²SCAN itself gives a formation energy of −1.279 eV per atom.", "There is no cohesive energy by the RPA, since this set-up has no energy for a free atom of Gd. r²SCAN itself gives a cohesive energy of 6.13 eV per atom.", "GdPt was run with spin, in the magnetic order that it was relaxed in, and r²SCAN's orbitals give it up to 6.5 μB on an atom."], "on_the_method": {"caveats": ["VASP has no atomic dataset made for the empty states of Eu, Gd or Yb, and the error has a rough allowance for that. In our tests on four of their compounds, none with trivalent Eu or Yb, two programs' RPA formation energies differed by up to 0.05 eV per atom."], "uncertainty_of_the_calculation": {"formation energy": "0.07 eV per atom"}}}, "run_times": {"this_calculation": ["Choice of k-meshes: 1 s on 4 vCPUs (AMD EPYC).", "VASP, r²SCAN ground state, 2 runs (8 atoms, spin-polarised): 89 s (8 k-points) and 2.0 h (2,592 k-points) on 16 vCPUs (Intel Xeon).", "VASP, RPA@r²SCAN total energy with its ground state (8 atoms, 8 k-points, 540 eV cutoff, all bands, 360 eV response cutoff, spin-polarised): 5.1 h on 32 vCPUs (AMD EPYC).", "VASP, RPA@r²SCAN total energy at reduced cutoffs with its ground state (8 atoms, 8 k-points, 400 eV cutoff, bands to 175 eV, 119 eV response cutoff, spin-polarised): 14 min on 16 vCPUs (AMD EPYC).", "VASP, RPA@r²SCAN total energy at reduced cutoffs with its ground state, 2 runs (8 atoms, 400 eV cutoff, bands to 175 eV, 119 eV response cutoff, spin-polarised): 27 min (24 k-points) and 1.9 h (48 k-points) on 32 vCPUs (AMD EPYC).", "Together these used 273 vCPU-hours."]}}